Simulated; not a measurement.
{"formula": "BaTe", "space_group": "Fm-3m", "property": "point defect", "of": {"defect": "Sb on Te's site"}, "method": {"name": "r²SCAN+rVV10 supercell at one k-point, searched from several starting structures in PBEsol, corrected for its size, and set against HSE06's band edges", "program": "VASP 6.6.1, with our DFT code for the band edges and the permittivity, and pydefect 0.10.1 for the correction", "known_error": "Twenty-four acceptors' levels were 0.26 eV from measured ones on average, and mostly too deep; formation energies were 0.5 eV off for Schottky and Frenkel pairs, nearly all in halides, and a like calculation of neutral oxygen vacancies was 0.8 eV off."}, "notes": ["Charges from +3 to −1 were calculated, in a supercell of 54 atoms whose images lie 14.9 Å apart. There, at one mean-value k-point, away from Γ, VASP relaxed 22 defect structures with PBEsol, and then, with r²SCAN+rVV10, the best at each charge that the defect held. A relaxation stops, often at its first step in the second functional, once it is predicted to gain under 4 meV more in the first or 8 meV in the second, and that gain is counted. One that runs out of steps may have up to 50 meV left. The size correction (after Kumagai and Oba) uses a static permittivity of 11.1.", "Each charge's spin was chosen at a k-point that splits degenerate levels, and in PBEsol unless another came close there, so a higher one may be the true one. Only the nearest neighbours are listed, so longer bonds may be left out.", "The remaining notes are on the crystal's structure and ground state.", "The gap in r²SCAN+rVV10 is typically 20 to 30% too narrow, by our tests.", "With spin–orbit coupling a gap in r²SCAN+rVV10 is usually too narrow, so it needn't be nearer the real one than the gap without."], "values": {"host_band_gap_eV": 2.3, "stable_charges": [1, 0, -1], "transition_levels": [{"charges": "+1/0", "above_valence_band_eV": 0.37, "below_conduction_band_eV": 1.93}, {"charges": "0/-1", "above_valence_band_eV": 1.02, "below_conduction_band_eV": 1.28}], "formation_energy_with_fermi_level_at_valence_band_top_eV": {"+3": 0.8, "+2": 0.86, "+1": 0.58, "0": 0.95, "-1": 1.98}, "formation_energy_with_fermi_level_in_mid_gap_eV": 0.83, "growth_for_these_energies": {"favours_the_defect": "most", "chemical_potentials_from_elements_at_0_K_eV": {"Sb": -0.39, "Te": -2.17}, "in_equilibrium_with": ["solid Ba₅Sb₄ from the Materials Project", "solid Ba₃Sb₄ (structure by analogy)"]}, "unpaired_electrons": {"+1": 2, "0": 1, "-1": 0}, "capture_of_a_carrier": {"charge_before": 0, "captures": "electron", "zero_phonon_line_eV": 1.28, "relaxation_energy_eV": 0.29, "mean_phonon_energy_meV": 13, "huang_rhys_factor": 22.0, "classical_barrier_to_nonradiative_capture_eV": 0.85, "emission_peak_if_radiative_eV": 0.99, "emission_width_at_300_K_eV": 0.29}}, "structure": {"cell": {"a": 7.016}, "sites": [["Ba", "4a", 0, 0, 0], ["Te", "4b", 0.5, 0.5, 0.5]], "relaxed_in": "r²SCAN+rVV10", "starting_structure": "a measured one from the Crystallography Open Database"}, "ground_state": {"method": "r²SCAN+rVV10", "program": "our DFT code", "energy_above_hull_meV_per_atom": 0, "magnetic_order": "none"}, "notes_on_the_results": {"notes": ["Aligned by the mean electrostatic potential, HSE06's valence-band top lies 0.26 eV below r²SCAN+rVV10's, and its conduction-band bottom 0.21 eV above r²SCAN+rVV10's, whose gap is 1.84 eV with the supercell's settings. These values leave out spin–orbit coupling, which narrows the ground state's gap by 0.26 eV. Unless it is said below, a deep level stays put while those edges move, so its depth changes by that edge's shift.", "At a charge of −1, it has 6 Ba at 3.43 Å, where Te had 6 Ba at 3.51 Å. At a charge of 0, with one unpaired electron and 66% of the atoms' spin on one Sb, it has 6 Ba at 3.52 Å, where Te had 6 Ba at 3.51 Å. At a charge of +1, with two unpaired electrons and 64% of the atoms' spin on one Sb, it has 6 Ba at 3.64 Å, where Te had 6 Ba at 3.51 Å.", "At a charge of +3 it or the atoms near it can rearrange, but the best such structure that was found misses being stable by 0.21 eV where it comes nearest: it has 2 Te at 2.84 Å and 3 Ba at 3.23 to 3.49 Å, where Te had 6 Ba at 3.51 Å (of which 3 Ba are now 5.06 to 5.57 Å away), and lies 2.3 Å off the site, and one Ba atom has moved 1.0 Å away from the defect's site.", "At a charge of 0 the defect can capture an electron from the conduction-band bottom, which frees 1.28 eV. The atoms then move, by 2.9 amu^½ Å in mass-weighted distance, and give 0.29 eV to phonons, so the emission peaks at 0.99 eV. Of that relaxation, 0.13 eV is the correction for the cell's size, mostly for the ions' polarisation beyond it. The motion and its forces are only those within the cell. By the forces that set off that motion, the phonons' mean energy is 13 meV, and so the Huang–Rhys factor is 22. That makes the band 0.15 eV wide at half its height in the cold, and 0.29 eV at 300 K. The two states' parabolas cross 0.85 eV up, which is the classical barrier to capture without light. Any error in HSE06's gap passes into these energies. Stiff modes rule the phonons' mean energy, so the Huang–Rhys factor is a lower bound. In our tests in GaN, this method's emission peaks were 0.15 to 0.9 eV too low.", "With the Fermi level less than 0.32 eV below the conduction-band bottom its energy is below zero, so it would form until it had pushed the Fermi level back."]}, "run_times": {"this_property": ["Our DFT code, r²SCAN single point, 2 runs (2 atoms): 5 s (5×5×5 k-mesh) and 5 s (432 k-points) on 4 vCPUs (AMD EPYC).", "Our DFT code, r²SCAN single point with band energies, 4 runs (2 atoms): from 3 s (5×5×5 k-mesh, bands at 12 k-points) to 5 s (6×6×6 k-mesh, bands at 4 k-points) on 4 vCPUs, summing to 16 s.", "Our DFT code, HSE06 single point with band energies (2 atoms, 5×5×5 k-mesh, bands at 1 k-point): 9 s on 16 vCPUs (AMD EPYC).", "Our DFT code, r²SCAN DFPT Γ-point phonons, permittivity and Born charges with their ground state (2 atoms, 6×6×6 k-mesh, further k-points of its own for the field's response): 11 s on 4 vCPUs (Intel Xeon 6975P-C).", "pydefect, finite-size charge corrections, 26 runs: 2 to 6 s each on 4 vCPUs, summing to 74 s.", "Its runs, timed or not, include those on the perfect crystal, and any on an element, but not those behind its hull of competing phases."]}}